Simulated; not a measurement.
{"formula": "Cu2InBSe4", "space_group": "I-4", "property": "spin–orbit splittings at the band edges", "method": {"name": "r²SCAN with spin–orbit coupling", "program": "dft", "known_error": "In our tests on 11 semiconductors with no atom heavier than tellurium, r²SCAN's split-off energies were typically 5% under the measured ones (in Carrier and Wei, arXiv:cond-mat/0403409), while its gaps are usually too narrow, and its spin splittings have had only one test against measurement (Sakano et al., arXiv:1205.3005)."}, "notes": ["The bands, and so the gap, were made self-consistent with spin–orbit coupling, with no atom moved.", "The remaining notes are on the crystal's structure and ground state.", "r²SCAN puts Cu's and Ag's filled d levels too high, so such a compound's gap is typically 0.6 to 1.1 eV too narrow, and can close."], "caution": "Some of these results are doubtful; see the notes after them.", "structure": {"cell": {"a": 5.515, "c": 10.827}, "sites": [["Cu", "2a", 0, 0, 0], ["Cu", "2c", 0, 0.5, 0.25], ["In", "2b", 0, 0, 0.5], ["B", "2d", 0, 0.5, 0.75], ["Se", "8g", 0.2059, 0.2615, 0.8579]], "relaxed_in": "r²SCAN", "starting_structure": "a calculated one from the Open Quantum Materials Database"}, "values": {"r²SCAN_gap_without_the_coupling_eV": 0.97, "r²SCAN_gap_with_the_coupling_eV": 0.91, "valence_top_at": "Γ", "conduction_bottom_at": "Γ", "valence_split_off_energy_eV": 0.15, "valence_spin_splitting_meV": 0, "valence_spin_splitting_coefficient_α_eV_Å": 0.09, "conduction_spin_splitting_meV": 0, "conduction_spin_splitting_coefficient_α_eV_Å": "under 0.05"}, "ground_state": {"method": "r²SCAN", "program": "dft", "energy_above_hull_meV_per_atom": 51, "magnetic_order": "none"}, "notes_on_the_results": {"notes": ["r²SCAN's gap with the coupling, 0.91 eV, is well under HSE06's with spin–orbit coupling, 1.66, which can make the spin splittings many times too large.", "Without the coupling, the valence edge at Γ has three levels within 30 meV. With it, the second pair of levels there lies 24 meV lower than the first, and the third 166 meV lower. That fits one threefold level which the crystal field has split, with a split-off energy of 152 meV, though the levels' orbitals weren't examined.", "Without the coupling, the conduction edge isn't a threefold level that lies clear of the other bands, so it gets no split-off energy.", "Spins at the valence edge: the band's two branches lie within 1 meV of each other. Near Γ they part by 2αk, with a linear coefficient α of 0.09 eV Å across [0 0 1] and next to nothing along it. The two branches carry next to no spin.", "Spins at the conduction edge: the band's two branches lie within 1 meV of each other. Near Γ they have no splitting that is linear in k, or one with a coefficient under 0.05 eV Å."]}, "run_times": {"this_property": ["r²SCAN+SOC single point with band energies (8 atoms, 5×5×5 k-mesh, with a search for the band edges over many further k-points): 20 s on 16 vCPUs (AMD EPYC)."]}}